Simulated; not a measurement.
{"material": "amorphous Sc₂O₃", "defect": "Br in place of O", "method": "These results are calculated by density functional theory, in the hybrid HSE06 unless a key names another functional. The film is modelled by 6 periodic cells, with no surface, which were chosen from 11 for a low energy and a wide gap. First the learned potential PET-MAD-S 1.6 quenched them from the melt at about 300 K/ps, with springs to keep hot anions from pairing. r²SCAN then aged each by keeping whichever of over 100 local disturbances lowered it, and r²SCAN+rVV10 relaxed it to zero stress. Plain r²SCAN then relaxed its atoms once more. Each site is a random O atom of a cell. The film only relaxes about the defect, and isn't melted or annealed with it, so an impurity that was there during growth may be bonded otherwise. Our plane-wave PAW DFT code relaxed each charge at fixed volume and spin, first in r²SCAN (500 eV) from distorted starts and from the neighbouring charges' structures, and then in HSE06 (450 eV) from the best of those, at Γ. Spin–orbit coupling and zero-point motion are left out. Charged cells have Kumagai and Oba's correction, and vertical levels that of Gake et al., both in our own code, with the film's dielectric constants from perturbation theory in r²SCAN, at Γ in one to three of its cells.", "known_error": "In our tests, mostly on vacancies, H and main-group guests in oxides and nitrides, a site's thermodynamic level in HSE06 moved by 0.05 eV in VASP at the same structures (root mean square), by 0.2 in a cell four times as large, and by 0.2 with 60% more starts, which moved a mean of six sites by 0.1. Most hardly moved, and a few by 1 eV or more. Those starts moved HSE06's vertical levels by 0.4 eV, and formation energies in both HSE06 and r²SCAN by 0.2, apart from two sites in Si₃N₄. Where we compared them, HSE06's gaps of such cells lay from about 1.5 eV under measured ones (SiO₂ and AlN) to about 1 over (Nb₂O₅), so whether a level near an edge is in a real film's gap isn't settled.", "check_against_measurements": "In HSE06, eleven vertical levels in amorphous oxides were 0.9 eV from measured absorption, photoemission and detrapping energies (root mean square), which misses our bar of 0.6, though an absorption also has the attraction that these leave out. The error in a change was 1.2 eV, against 2.1 for predicting none. HSE06's thermodynamic levels in two silicate glasses failed against redox potentials in melts: under 80% of pairs were in order, and changes were worse than predicting none. A melt compensates each charge and these cells don't, and the errors follow the defect's charge, by about 1 eV for each unit.", "definitions": "A level is the Fermi level at which two relaxed charges are equal in energy, whatever barrier lies between them. A vertical level keeps the atoms of its first charge, and has no attraction between electron and hole. Each method's edges are its own highest filled and lowest empty levels of the same cell with nothing added. They can be tail states, and they and the film's own traps can lie on the miscoordinated atoms that a fast quench leaves. U is the level at which a charge gains an electron less that at which it loses one. It is given only at sites where every carrier is on or beside the defect, so its mean needn't be the difference of the mean levels. A carrier counts as spread if under about half of it lies in a sphere of 15 atoms' volume. So small a cell can't hold a shallow, hydrogen-like state. A state with no unpaired electron is spin-restricted. Each method has its own state of each charge, which is the lowest that it found, except that one with a spread carrier has to be 0.7 eV lower to count, and one with a carrier trapped elsewhere 0.5 eV. Charges that weren't tried can be lower, as the film itself can trap further carriers. A bond is any contact within 0.45 Å of the covalent radii's sum that no third atom bridges at over 80°. Formation energies have the Fermi level at the method's own valence edge, and exchange atoms with solid Br₂ and O₂ molecules. They leave out what the glass itself gained, where undoing the defect shows a gain. An atom's spin or share is that in its Voronoi cell.", "charges_tried": ["+1", "0", "−1"], "site": "3 of 6", "place_angstrom": [8.09, -0.69, 7.94], "bonds_of_the_O_that_was_there_in_r2scan": "Sc at 1.99, Sc at 2.12, Sc at 2.14, Sc at 2.20 Å", "the_host_cells_atoms_by_number_of_bonds_in_r2scan": {"O": {"3": 7, "4": 50, "5": 6}, "Sc": {"5": 7, "6": 29, "7": 6}}, "structure_before_relaxing_made_from_the_r2scan_host": {"lattice_angstrom": [[10.972, 0.239, -0.041], [0.236, 10.695, 0.01], [-0.048, 0.009, 10.808]], "positions_angstrom": {"O1": [4.18, 3.76, 8.28], "O2": [5.96, 6.38, 5.42], "O3": [0.23, 6.99, 4.33], "O4": [0.62, 2.57, 6.99], "O5": [9.85, 4.39, 8.11], "O6": [0.27, 7.98, 7.55], "O7": [0.22, 4.17, 4.36], "O8": [7.71, 6.17, 3.17], "O9": [1.71, 3.65, 9.35], "O10": [9.76, 1.34, 1.84], "O11": [7.61, 0.47, 4.57], "O12": [7.88, 9.4, 2.67], "O13": [1.5, 1.31, 2.19], "O14": [1.94, 10.64, 6.9], "O15": [4.22, 0.92, 4.02], "O16": [9.3, 4.05, 2.15], "O17": [-0.25, 9.26, 2.39], "O18": [7.07, 4.14, 0.46], "O19": [6.58, 1.28, 6.84], "O20": [6.93, 5.18, 7.94], "O21": [2.82, 6.62, 3.83], "O22": [0.93, 1.33, 10.35], "O23": [1.37, 5.54, 7.01], "O24": [4.03, 7.01, 0.28], "O25": [11.72, 9.63, -0.66], "O26": [4.0, 6.42, 8.24], "O27": [6.54, 8.11, 7.61], "O28": [1.69, 6.77, 1.56], "O29": [8.19, 8.28, 5.46], "O30": [10.54, 9.99, 5.22], "O31": [5.22, 7.27, 2.76], "O32": [5.82, 3.65, 5.78], "O33": [2.28, 9.43, 1.46], "O34": [6.67, 1.41, 1.3], "O35": [9.64, 6.09, 6.08], "O36": [5.17, 10.01, 1.73], "O37": [3.79, 4.3, 0.58], "O38": [10.69, 11.37, 8.3], "O39": [10.3, 1.82, 4.45], "O40": [3.21, 4.38, 5.56], "O41": [4.7, 4.45, 3.07], "O42": [3.5, 8.24, 6.4], "O43": [3.96, 1.74, 12.04], "O44": [5.71, 9.26, 9.97], "O45": [1.3, 6.37, 9.72], "O46": [8.92, 2.56, 9.82], "O47": [8.96, 7.36, 8.43], "O48": [3.56, 0.89, 9.41], "O49": [3.49, 1.9, 6.35], "O50": [9.5, 5.49, 10.38], "O51": [1.06, 3.85, 1.47], "O52": [8.34, 4.19, 4.85], "O53": [7.43, 7.45, 0.47], "O54": [6.28, 1.52, 9.4], "O55": [2.64, -1.31, 4.02], "O56": [9.92, 6.72, 1.88], "O57": [9.0, 9.52, 10.46], "O58": [2.86, 8.79, 9.02], "O59": [5.72, 9.3, 4.69], "O60": [5.0, 10.31, 7.2], "O61": [8.97, 2.26, 6.78], "O62": [6.28, 2.6, 3.51], "Sc63": [11.25, 5.75, 11.49], "Sc64": [3.24, 5.11, 9.64], "Sc65": [3.38, 10.79, 2.51], "Sc66": [5.12, 5.11, 7.04], "Sc67": [10.87, 2.71, 8.92], "Sc68": [2.15, 8.03, 10.79], "Sc69": [1.43, 8.18, 3.07], "Sc70": [5.54, 8.17, 0.94], "Sc71": [7.47, 2.34, 5.36], "Sc72": [6.38, 11.13, 3.12], "Sc73": [3.35, -0.17, 5.74], "Sc74": [2.03, 10.66, 8.92], "Sc75": [9.13, 8.59, 1.39], "Sc76": [4.24, 7.82, 4.6], "Sc77": [8.17, 4.42, 9.31], "Sc78": [-0.04, 2.64, 2.84], "Sc79": [10.2, 9.48, 8.8], "Sc80": [10.64, 6.22, 8.31], "Sc81": [-0.76, 7.9, 5.8], "Sc82": [5.21, 0.51, -0.06], "Sc83": [6.48, 4.84, 4.14], "Sc84": [7.56, 8.52, 9.39], "Sc85": [4.33, 2.88, 4.68], "Sc86": [2.22, 7.37, 7.64], "Sc87": [1.61, 5.48, 4.97], "Sc88": [9.98, 3.91, 6.11], "Sc89": [9.64, 5.66, 3.78], "Sc90": [8.02, 1.26, 8.33], "Sc91": [7.74, 6.69, 6.81], "Sc92": [9.41, 0.14, 3.63], "Sc93": [11.11, 11.64, 6.27], "Sc94": [8.35, 2.48, 0.98], "Sc95": [6.69, -0.76, 6.32], "Sc96": [8.23, 5.66, 1.2], "Sc97": [5.38, 3.2, 1.54], "Sc98": [2.4, 3.46, 7.21], "Sc99": [3.68, 5.93, 2.04], "Sc100": [4.72, 8.59, 8.21], "Sc101": [2.25, 2.61, 11.27], "Sc102": [7.01, 8.0, 3.85], "Sc103": [4.85, 1.64, 7.94], "Sc104": [0.61, 10.67, 1.03], "Br105": [8.09, -0.69, 7.94]}}, "gap_in_hse06_ev": 5.31, "gap_in_r2scan_ev": 3.99, "levels": [{"charges": "+1/0", "above_valence_edge_in_hse06_ev": 4.51, "below_conduction_edge_in_hse06_ev": 0.8, "above_valence_edge_in_r2scan_ev": 3.58, "notes_on_hse06": ["Here a carrier lies mainly on the film's atoms beyond the defect's first neighbours at charge 0, in a trap that the film has anyway or that the defect made."]}, {"charges": "0/−1", "above_valence_edge_in_hse06_ev": 4.94, "below_conduction_edge_in_hse06_ev": 0.37, "above_valence_edge_in_r2scan_ev": 3.99, "notes_on_hse06": ["Here a carrier lies mainly on the film's atoms beyond the defect's first neighbours at charge 0 and −1, in a trap that the film has anyway or that the defect made."]}], "states_in_hse06": [{"charge": "+1", "unpaired_electrons": 0, "lowest_of_the_charges_tried_at_fermi_levels": "below 4.51 eV", "formation_energy_in_r2scan_ev": 2.34, "correction_included_in_hse06_ev": 0.24, "bonds_of_the_added_Br": "Sc at 2.75, Sc at 2.75, Sc at 2.77, Sc at 2.78, Sc at 2.89 Å", "unpaired_electrons_tried_in_either_method": [0], "starts": {"HSE06": 1, "r²SCAN": 8}, "largest_force_ev_per_angstrom": 0.012, "relaxed_positions_of_atoms_that_moved_over_0.15_angstrom": {"O1": [4.11, 3.65, 8.14], "O2": [5.73, 6.27, 5.4], "O3": [0.33, 7.14, 4.46], "O6": [0.11, 7.93, 7.74], "O7": [0.1, 4.33, 4.41], "O8": [7.62, 6.05, 3.02], "O10": [9.9, 1.45, 1.84], "O11": [7.6, 0.7, 4.37], "O12": [8.09, 9.56, 2.58], "O13": [1.74, 1.34, 2.33], "O14": [1.62, 10.53, 7.24], "O15": [4.79, 0.9, 4.02], "O16": [9.63, 4.2, 1.98], "O17": [-0.12, 9.36, 2.39], "O18": [7.17, 4.27, 0.35], "O19": [6.47, 1.58, 6.68], "O20": [6.94, 4.72, 7.71], "O24": [3.94, 6.88, 0.29], "O25": [11.79, 9.71, -0.53], "O27": [6.39, 7.51, 7.76], "O29": [8.45, 7.6, 4.92], "O31": [5.2, 7.1, 2.71], "O32": [5.64, 3.62, 5.41], "O33": [2.5, 9.44, 1.48], "O34": [6.82, 1.42, 0.96], "O35": [9.82, 6.11, 6.32], "O36": [5.38, 9.94, 1.68], "O37": [3.9, 4.21, 0.44], "O38": [10.26, 11.54, 8.39], "O40": [3.03, 4.28, 5.48], "O41": [4.55, 4.23, 2.97], "O43": [4.16, 1.67, 12.04], "O44": [5.72, 9.11, 9.88], "O45": [1.43, 6.41, 9.66], "O46": [8.84, 2.69, 9.82], "O47": [8.61, 6.66, 8.55], "O49": [3.28, 1.76, 6.24], "O50": [9.74, 5.56, 10.46], "O51": [1.42, 3.92, 1.7], "O52": [8.24, 4.55, 5.05], "O54": [6.27, 1.35, 9.19], "O56": [9.86, 6.89, 2.03], "O57": [9.0, 9.21, 10.21], "O59": [5.87, 9.01, 4.59], "O60": [4.86, 10.3, 7.05], "O61": [8.92, 2.32, 6.56], "O62": [6.88, 2.99, 2.98], "Sc63": [11.16, 5.64, 11.84], "Sc65": [3.62, 10.75, 2.56], "Sc70": [5.43, 8.07, 0.88], "Sc71": [7.46, 2.61, 5.17], "Sc72": [6.68, 11.24, 2.7], "Sc73": [2.88, -0.36, 5.97], "Sc74": [2.21, 10.64, 9.15], "Sc75": [9.32, 8.69, 1.31], "Sc76": [4.35, 7.67, 4.66], "Sc77": [8.19, 4.63, 9.26], "Sc78": [0.1, 2.75, 2.93], "Sc79": [10.37, 9.64, 8.91], "Sc82": [5.32, 0.41, -0.19], "Sc83": [6.25, 4.91, 3.92], "Sc84": [7.49, 8.09, 9.41], "Sc85": [4.07, 2.83, 4.6], "Sc86": [2.15, 7.31, 7.76], "Sc89": [9.47, 5.94, 4.0], "Sc90": [7.98, 1.55, 8.22], "Sc91": [7.71, 6.36, 6.66], "Sc93": [10.89, 11.74, 6.35], "Sc94": [8.45, 2.65, 1.03], "Sc95": [5.98, -0.01, 5.56], "Sc97": [5.51, 3.24, 1.36], "Sc99": [3.54, 5.8, 2.03], "Sc100": [4.76, 8.47, 8.09], "Sc101": [2.43, 2.63, 11.34], "Sc102": [7.12, 7.99, 3.51], "Sc104": [0.82, 10.78, 1.19], "Br105": [7.93, -1.01, 7.22]}}, {"charge": "0", "unpaired_electrons": 1, "carriers": "some trapped elsewhere in the film", "lowest_of_the_charges_tried_at_fermi_levels": "above 4.51 eV and below 4.94 eV", "formation_energy_in_r2scan_ev": 5.92, "bonds_of_the_added_Br": "Sc at 2.70, Sc at 2.75, Sc at 2.79, Sc at 2.90, Sc at 2.96 Å", "atoms_with_most_spin": [{"atom": "Sc84", "spin": 0.29, "from_the_added_atom_angstrom": 2.9, "bonds": "O at 2.03, O at 2.07, O at 2.12, O at 2.15, O at 2.20, Br at 2.90 Å"}, {"atom": "Sc77", "spin": 0.27, "from_the_added_atom_angstrom": 5.3, "bonds": "O at 1.98, O at 2.09, O at 2.13, O at 2.17, O at 2.28, O at 2.31 Å"}, {"atom": "Sc96", "spin": 0.17, "from_the_added_atom_angstrom": 6.0, "bonds": "O at 1.99, O at 2.02, O at 2.07, O at 2.13, O at 2.21, O at 2.30 Å"}], "other_minima": [{"uncorrected_energy_over_this_in_hse06_ev": 0.28, "unpaired_electrons": 1}, {"uncorrected_energy_over_this_in_hse06_ev": 0.65, "unpaired_electrons": 1, "carriers": "on or beside the defect"}], "unpaired_electrons_tried_in_either_method": [1], "starts": {"HSE06": 4, "r²SCAN": 15}, "largest_force_ev_per_angstrom": 0.021, "relaxed_positions_of_atoms_that_moved_over_0.15_angstrom": {"O1": [4.07, 3.72, 8.08], "O2": [5.66, 6.3, 5.44], "O3": [0.3, 7.18, 4.42], "O6": [0.14, 7.94, 7.69], "O7": [-0.05, 4.34, 4.32], "O8": [7.56, 5.96, 3.02], "O10": [9.92, 1.44, 1.85], "O11": [7.58, 0.76, 4.43], "O12": [8.13, 9.67, 2.66], "O13": [1.74, 1.36, 2.27], "O14": [1.65, 10.54, 7.22], "O15": [4.73, 0.84, 4.07], "O16": [9.68, 4.15, 1.86], "O17": [-0.11, 9.36, 2.4], "O19": [6.42, 1.62, 6.71], "O20": [7.03, 4.65, 7.69], "O23": [1.55, 5.48, 7.0], "O24": [3.84, 6.79, 0.39], "O27": [6.34, 7.29, 7.83], "O28": [1.47, 6.83, 1.59], "O29": [8.41, 7.57, 4.91], "O30": [10.41, 10.06, 5.27], "O32": [5.48, 3.72, 5.48], "O33": [2.51, 9.42, 1.46], "O34": [6.84, 1.41, 1.01], "O35": [9.91, 6.09, 6.24], "O36": [5.37, 9.93, 1.73], "O37": [3.91, 4.13, 0.36], "O38": [10.23, 11.49, 8.36], "O39": [10.52, 1.84, 4.43], "O40": [2.56, 3.9, 5.1], "O41": [4.47, 4.23, 2.93], "O43": [4.17, 1.64, 12.08], "O44": [5.71, 9.03, 9.93], "O45": [1.43, 6.42, 9.59], "O46": [8.87, 2.7, 9.79], "O47": [8.71, 6.74, 8.4], "O49": [3.34, 1.73, 6.3], "O50": [9.73, 5.65, 10.42], "O51": [1.57, 4.05, 1.71], "O52": [8.17, 4.58, 5.12], "O53": [7.33, 7.63, 0.91], "O54": [6.28, 1.33, 9.22], "O56": [9.76, 6.87, 2.06], "O57": [9.0, 9.07, 10.23], "O59": [5.91, 9.01, 4.61], "O61": [8.9, 2.3, 6.52], "O62": [6.68, 2.93, 3.14], "Sc63": [11.05, 5.61, 11.88], "Sc64": [3.12, 5.05, 9.55], "Sc65": [3.62, 10.74, 2.56], "Sc70": [5.31, 8.04, 0.96], "Sc71": [7.33, 2.68, 5.22], "Sc72": [6.66, 11.28, 2.76], "Sc73": [2.93, -0.36, 5.97], "Sc74": [2.2, 10.62, 9.14], "Sc75": [9.28, 8.7, 1.36], "Sc76": [4.34, 7.69, 4.62], "Sc77": [8.21, 4.7, 9.28], "Sc78": [0.14, 2.74, 2.93], "Sc79": [10.32, 9.58, 8.9], "Sc82": [5.34, 0.37, -0.16], "Sc83": [6.09, 4.99, 3.94], "Sc84": [7.47, 7.86, 9.54], "Sc85": [4.06, 2.78, 4.55], "Sc87": [1.45, 5.54, 4.97], "Sc89": [9.39, 5.94, 3.97], "Sc90": [7.98, 1.57, 8.2], "Sc91": [7.77, 6.34, 6.61], "Sc93": [10.89, 11.71, 6.34], "Sc94": [8.5, 2.62, 0.95], "Sc95": [6.02, -0.04, 5.61], "Sc97": [5.52, 3.23, 1.38], "Sc98": [2.3, 3.4, 7.04], "Sc99": [3.24, 5.56, 1.97], "Sc100": [4.8, 8.44, 8.13], "Sc101": [2.45, 2.58, 11.3], "Sc102": [7.1, 7.99, 3.41], "Sc104": [0.81, 10.76, 1.18], "Br105": [7.84, -1.07, 7.31]}}, {"charge": "−1", "unpaired_electrons": 0, "carriers": "some trapped elsewhere in the film", "lowest_of_the_charges_tried_at_fermi_levels": "above 4.94 eV", "formation_energy_in_r2scan_ev": 9.91, "correction_included_in_hse06_ev": 0.02, "bonds_of_the_added_Br": "Sc at 2.67, Sc at 2.74, Sc at 2.79, Sc at 2.96, Sc at 2.96 Å", "trapped_pairs": [{"what": "a pair of electrons", "mainly_on": [{"atom": "Sc84", "share": 0.27, "from_the_added_atom_angstrom": 3.0, "bonds": "O at 2.02, O at 2.10, O at 2.15, O at 2.17, O at 2.35, Br at 2.96 Å"}, {"atom": "Sc77", "share": 0.22, "from_the_added_atom_angstrom": 5.3, "bonds": "O at 1.99, O at 2.14, O at 2.15, O at 2.22, O at 2.29, O at 2.37 Å"}, {"atom": "Sc96", "share": 0.18, "from_the_added_atom_angstrom": 6.0, "bonds": "O at 2.03, O at 2.04, O at 2.09, O at 2.15, O at 2.26, O at 2.41 Å"}]}], "other_minima": [{"uncorrected_energy_over_this_in_hse06_ev": 0.1, "unpaired_electrons": 2}], "unpaired_electrons_tried_in_either_method": [0, 2], "starts": {"HSE06": 3, "r²SCAN": 25}, "largest_force_ev_per_angstrom": 0.033, "relaxed_positions_of_atoms_that_moved_over_0.15_angstrom": {"O1": [4.09, 3.74, 8.09], "O2": [5.65, 6.3, 5.42], "O3": [0.31, 7.2, 4.41], "O6": [0.15, 7.95, 7.67], "O7": [-0.04, 4.35, 4.3], "O8": [7.53, 5.95, 3.0], "O10": [9.93, 1.44, 1.86], "O11": [7.59, 0.78, 4.46], "O12": [8.16, 9.72, 2.69], "O13": [1.75, 1.37, 2.27], "O14": [1.67, 10.55, 7.2], "O15": [4.71, 0.83, 4.09], "O16": [9.7, 4.15, 1.86], "O17": [-0.1, 9.38, 2.41], "O19": [6.42, 1.62, 6.72], "O20": [7.05, 4.66, 7.65], "O23": [1.57, 5.49, 6.99], "O24": [3.82, 6.79, 0.38], "O27": [6.35, 7.32, 7.77], "O28": [1.47, 6.83, 1.58], "O29": [8.41, 7.57, 4.88], "O32": [5.47, 3.74, 5.5], "O33": [2.51, 9.43, 1.45], "O34": [6.86, 1.41, 1.03], "O35": [9.93, 6.09, 6.21], "O36": [5.38, 9.92, 1.73], "O37": [3.92, 4.13, 0.36], "O38": [10.25, 11.5, 8.37], "O39": [10.53, 1.86, 4.45], "O40": [2.55, 3.89, 5.1], "O41": [4.46, 4.24, 2.94], "O43": [4.17, 1.63, 12.08], "O44": [5.71, 9.02, 9.93], "O45": [1.45, 6.44, 9.57], "O46": [8.88, 2.71, 9.79], "O47": [8.73, 6.77, 8.35], "O49": [3.35, 1.75, 6.32], "O50": [9.78, 5.63, 10.39], "O51": [1.57, 4.05, 1.71], "O52": [8.17, 4.58, 5.09], "O53": [7.35, 7.75, 1.07], "O54": [6.29, 1.35, 9.24], "O56": [9.75, 6.88, 2.04], "O57": [9.02, 9.04, 10.24], "O59": [5.91, 9.02, 4.57], "O61": [8.9, 2.31, 6.53], "O62": [6.62, 2.9, 3.19], "Sc63": [11.03, 5.61, 11.88], "Sc65": [3.63, 10.74, 2.56], "Sc66": [5.23, 5.2, 7.15], "Sc70": [5.32, 8.03, 0.94], "Sc71": [7.32, 2.69, 5.24], "Sc72": [6.67, 11.29, 2.78], "Sc73": [2.96, -0.35, 5.96], "Sc74": [2.2, 10.64, 9.13], "Sc75": [9.27, 8.72, 1.37], "Sc76": [4.35, 7.7, 4.61], "Sc77": [8.17, 4.75, 9.28], "Sc78": [0.16, 2.74, 2.93], "Sc79": [10.32, 9.57, 8.9], "Sc82": [5.36, 0.37, -0.15], "Sc83": [6.09, 4.99, 3.94], "Sc84": [7.46, 7.81, 9.53], "Sc85": [4.07, 2.79, 4.55], "Sc87": [1.45, 5.55, 4.96], "Sc89": [9.37, 5.92, 3.93], "Sc90": [7.99, 1.59, 8.21], "Sc91": [7.79, 6.35, 6.59], "Sc93": [10.9, 11.72, 6.35], "Sc94": [8.51, 2.64, 0.94], "Sc95": [6.04, -0.05, 5.62], "Sc96": [8.15, 5.82, 1.08], "Sc97": [5.53, 3.22, 1.4], "Sc98": [2.31, 3.43, 7.05], "Sc99": [3.25, 5.58, 1.97], "Sc100": [4.81, 8.45, 8.13], "Sc101": [2.46, 2.59, 11.3], "Sc102": [7.1, 7.99, 3.35], "Sc104": [0.82, 10.77, 1.18], "Br105": [7.86, -1.04, 7.3]}}]}